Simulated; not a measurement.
{"formula": "VBr3", "space_group": "P-1", "property": "effective masses", "method": {"name": "r²SCAN+U+rVV10 without spin–orbit coupling or phonons, as the bare bands' conductivity masses, averaged over each edge's carriers at 300 K", "program": "The DFT code and BoltzTraP2 26.3.1"}, "notes": ["A carrier's mass is the harmonic mean over directions.", "The distance to the next band is the least at one k-point, among the states within 0.1 eV of the edge.", "A density-of-states mass is that of one band with both spins which would hold as many carriers.", "The moments are held in their order, which a real crystal may have lost at 300 K. Another order, even of nearly the same energy, can halve or double a heavy mass.", "These masses can depend strongly on the U, and with the same U two codes differed by a quarter in one of our tests. Real carriers in such a crystal may hop as small polarons, which are left out.", "Coordinates of k are in the reciprocal axes of the conventional cell.", "The remaining notes are on the crystal's structure and ground state.", "In our tests on five chlorides and bromides, the gap in r²SCAN with a U was up to 1.5 eV too narrow.", "r²SCAN+U+rVV10 can choose the wrong magnetic order, or give one to a crystal that really has none.", "With a U, an order of the d orbitals can distort a crystal far more than it really does."], "caution": "Some of these results are doubtful; see the notes after them.", "structure": {"cell": {"a": 6.395, "b": 6.395, "c": 7.148, "alpha": 90.1, "beta": 116.46, "gamma": 118.97}, "sites": [["V", "2i", 0.1714, 0.3291, 0.0008], ["Br", "2i", 0.0097, 0.4313, 0.2367], ["Br", "2i", 0.3057, 0.08, 0.2385], ["Br", "2i", 0.3384, 0.2735, 0.7612]], "relaxed_in": "r²SCAN+U+rVV10 (U = 1 eV on V)", "starting_structure": "a calculated one from the Materials Cloud three-dimensional crystals database, as copied in the data set Massive Atomic Diversity"}, "values": {"electron_mass_mₑ": 5.1, "electron_masses_by_direction_mₑ": {"at 28° from b": 3.0, "at 5° from c": 5.3, "at 29° from the normal to the bc plane": 15}, "electron_mass_within_layers_mₑ": 4.8, "electron_density_of_states_mass_mₑ": 3.1, "effective_density_of_conduction_states_at_300_K_per_cm3": 1.4e+20, "conduction_bottom_at": "zone-boundary point k = (0.5, −0.5, 0)", "distance_to_the_next_conduction_band_of_its_spin_eV": 0.09, "distance_to_the_conduction_bottom_of_the_other_spin_eV": 1.2, "hole_mass_mₑ": 2.6, "hole_masses_by_direction_mₑ": {"at 18° from the normal to the ac plane": 1.7, "at 29° from a": 2.5, "at 18° from c": 6.4}, "hole_mass_within_layers_mₑ": 2.1, "hole_density_of_states_mass_mₑ": 2.4, "effective_density_of_valence_states_at_300_K_per_cm3": 9.2e+19, "valence_top_at": "zone-boundary point k = (0.5, −0.5, 0)", "distance_to_the_next_valence_band_of_its_spin_eV": 0.19, "distance_to_the_valence_top_of_the_other_spin_eV": 0.67}, "ground_state": {"method": "r²SCAN+U+rVV10", "program": "dft", "energy_above_hull_meV_per_atom": 0, "magnetic_order": "ferromagnetic", "kind_of_order_is_decided_in_this_method": false}, "notes_on_the_results": {"notes": ["The gap of these bands, 0.99 eV, is well under HSE06's, 2.26, but HSE06 can overstate the gaps of such compounds, so either may be the nearer.", "The remaining notes are on the crystal's structure and ground state.", "The crystal's relaxation began in space group R-3 with 8 atoms in the primitive cell, and didn't keep that symmetry.", "Only estimates put some other structures of this formula higher, so one may still be lower. They rest partly on a stored DFT result in the DFT code's r²SCAN+U, shifted by a fit to the scale of the DFT code's r²SCAN+U+rVV10, and partly on structures that a learned potential relaxed, and DFT didn't.", "The magnetic order is undecided, since the lowest states are too close to rank with confidence.", "The gap depends on the order: in r²SCAN+U+rVV10 and on the same k-points, another state, with opposed spins and no net moment, has a gap that is 0.31 eV wider."], "on_the_method": {"known_error": "We have no test on magnets or on bands as narrow as its electrons', whose masses depend strongly on the functional and the U, and whose real carriers often hop as small polarons."}}, "run_times": {"this_property": ["r²SCAN+U+rVV10 single point with band energies, 6 runs (8 atoms, 180 k-points, spin-polarised): from 10 s (bands at 1 k-point) to 22 s (bands at 284 k-points) on 16 vCPUs (AMD EPYC), summing to 1.8 min.", "BoltzTraP2, band interpolation and Boltzmann transport (8 atoms, 5 bands, 527 irreducible k-points): 10 s on 4 vCPUs (Intel Xeon).", "Together these used 30 vCPU-minutes."]}}